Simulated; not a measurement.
{"formula": "Ti3Fe4As4", "space_group": "Pm", "property": "magnetic ground state among collinear orders", "method": {"name": "r²SCAN", "program": "dft", "known_error": "On metals of V to Ni other than oxides and halides in our tests, it told rightly whether a magnet has a net moment or is an antiferromagnet in 82 of 96, made strong magnets' net moments 14% too large on average, and gave moments to 13 of 22 that have no magnetic order. Its competing phases and elements may have used any of our builds. Put on one zero, their energies agreed within 0.13 meV per atom in nine of ten, but about one magnetic run in fifty ended in another state."}, "notes": ["The moments are spins alone, and a site's is that within a sphere whose radius is about 0.4 of its atom's shortest bond.", "A label such as Ti1 counts that element's sites, in the structure's order.", "r²SCAN puts the magnetic metals Cr, Fe and Co too low in energy beside many of their compounds, so one that has been made can seem unstable, most of all where that element is among its competing phases.", "Plain r²SCAN's moments in the antiferromagnetic metals that we tested were about right where the measured ones are large, but 1 to 2 μB too high where those are about 2 μB or less. Plain r²SCAN also gives moments, small or large, to many metals that have no magnetic order."], "caution": "Some of these results are doubtful; see the notes after them.", "values": {"magnetic_order": "antiferromagnetic", "kind_of_order_is_decided_in_this_method": true, "net_moment_μB_per_formula_unit": 0.0, "site_moments_μB": {"Ti1": [0.25, -0.25], "Ti2": [0.29, -0.29], "Ti3": [0.04, -0.04], "Fe1": [2.56, -2.56], "Fe2": [2.51, -2.51], "Fe3": [2.57, -2.57], "Fe4": [2.54, -2.54]}, "list_of_orders": [{"order": "the ground state's order (spins opposed in none of the Fe1–Fe4 pairs at 2.42 Å, all of the Fe1–Fe2 pairs at 4.26 Å, none of the Fe3–Fe4 pairs at 4.28 Å and none at 4.33 Å)", "energy_meV_per_magnetic_atom": -14.6}, {"order": "parallel spins", "energy_meV_per_magnetic_atom": 0}, {"order": "spins opposed in none of the Fe1–Fe4 pairs at 2.42 Å, all of the Fe1–Fe2 pairs at 4.26 Å, all of the Fe3–Fe4 pairs at 4.28 Å and all at 4.33 Å", "energy_meV_per_magnetic_atom": 1.3}, {"order": "spins opposed in all of the Fe1–Fe4 pairs at 2.42 Å, none of the Fe1–Fe2 pairs at 4.26 Å, all of the Fe3–Fe4 pairs at 4.28 Å and none at 4.33 Å", "energy_meV_per_magnetic_atom": 142}]}, "structure": {"cell": {"a": 6.307, "b": 3.565, "c": 7.43, "beta": 90.82}, "sites": [["Ti", "1a", 0, 0, 0], ["Ti", "1a", 0.4948, 0, 0.15], ["Ti", "1b", 0.6003, 0.5, 0.4958], ["Fe", "1a", 0.4388, 0, 0.7641], ["Fe", "1a", 0.9213, 0, 0.3789], ["Fe", "1b", 0.1846, 0.5, 0.2674], ["Fe", "1b", 0.675, 0.5, 0.872], ["As", "1a", 0.2969, 0, 0.4665], ["As", "1a", 0.8283, 0, 0.6883], ["As", "1b", 0.2873, 0.5, 0.9448], ["As", "1b", 0.7934, 0.5, 0.1843]], "relaxed_in": "r²SCAN", "starting_structure": "a calculated one from the Open Quantum Materials Database"}, "ground_state": {"method": "r²SCAN", "program": "dft", "energy_above_hull_meV_per_atom": 38}, "notes_on_the_results": {"notes": ["By their coarse meshes of k-points, the list's energies can be several meV off.", "Spins are parallel out to 3.56 Å, and opposed in all of the Fe1–Fe2 pairs at 4.21 Å and in none of the Fe3–Fe4 pairs at 4.30 Å.", "This is the lowest state found from 37 collinear starts. The list's distances and energies, per Fe, are from rougher runs with fewer k-points, on the structure relaxed from parallel spins. With the two compared states relaxed and with the full k-points, this state lies 21 meV per Fe below parallel spins. The list leaves out further states, from +14.6 up."]}}